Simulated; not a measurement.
{"formula": "Sc2IrGa6", "space_group": "Cmmm", "property": "Bader charges", "method": {"name": "r²SCAN, with Bader's analysis of the density", "program": "our DFT code", "known_error": "In our tests on over 100 crystals, our DFT code's and VASP's mean charges of an element differed by 0.01 e in the median, and by about 0.3 e at most, in perchlorates, where our DFT code's match a calculation with all the electrons."}, "notes": ["Sites are numbered by element in the order of the structure's list, and are given only where an element's atoms differ by 0.05 e or more.", "A Bader charge is not an oxidation state: in a salt it's usually smaller, and in an alloy it also counts how the atoms share the space.", "Our own script averages the atoms' charges, and gives any maximum of the density on a bond between two like atoms of a non-metal or metalloid to those atoms.", "Electrons between the atoms, as in an electride, count as an atom's unless the density has a maximum there.", "The values leave out spin–orbit coupling."], "values": {"mean_charges_e": {"Sc": 1.47, "Ir": -1.51, "Ga": -0.24}, "charges_of_unlike_sites_e": {"Ga1": 0.13, "Ga2": -0.42}, "mean_basin_volumes_Å3": {"Sc": 11.8, "Ir": 22.2, "Ga": 17.9}}, "structure": {"cell": {"a": 6.476, "b": 11.527, "c": 4.097}, "sites": [["Sc", "4i", 0, 0.2849, 0], ["Ir", "2c", 0.5, 0, 0.5], ["Ga", "4g", 0.2504, 0, 0], ["Ga", "8q", 0.199, 0.1447, 0.5]], "relaxed_in": "r²SCAN", "starting_structure": "a calculated one from the Alexandria database"}, "ground_state": {"method": "r²SCAN", "program": "our DFT code", "energy_above_hull_meV_per_atom": 75, "magnetic_order": "none"}, "run_times": {"this_property": ["Our DFT code, r²SCAN single point with Bader charges (9 atoms, 648 k-points): 38 s on 4 vCPUs (Intel Xeon)."]}}